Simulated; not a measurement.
{"formula": "Y3GaTe2", "space_group": "Immm", "property": "orbital make-up of the electronic states", "method": {"name": "r²SCAN+rVV10, with Löwdin's projections of the states", "program": "our DFT code", "known_error": "In our tests on 61 crystals, our DFT code and VASP agreed within 0.05 eV on a centre and 1 point on a share nine times in ten, but another choice of orbitals often changes a share by 10 to 60% of itself, and typically moves a centre by 0.1 eV, or by 0.3 for an early metal's d and 0.7 for a metal's p."}, "notes": ["Our DFT code projects the states on free atoms' orbitals, made orthogonal by Löwdin's method, and our own script averages over energy, so counts and shares are approximate.", "A shell's centre is the mean energy of the middle 80% of its filled states, over all its element's atoms, and its marks are the means around their 10% and 90% points. Its count includes its share of the bonds, so a formally empty shell has one too.", "Energies are from the Fermi level, and states are counted down to −17 eV. A shell may have gaps between its marks, so its centre is a mean and needn't be a level. Weight in a distant band can pull a mark far out, and the centre too.", "Densities of states are of both spins, and are converged to about 5%, except beside narrow peaks and in dips. Those at the Fermi level are averaged over about 0.1 eV, so beside a steep edge they take in its tail.", "The rest of the states lies in shells that aren't named, such as most elements' outer s, or in no orbital, as between the atoms. Most metals' empty p shells aren't projected on, so their neighbours' counts and shares take in part of that weight.", "The d shell of Y is wide enough to take in part of the neighbours' states, so its weight in the filled states and at the Fermi level can be too high.", "These states are calculated without spin–orbit coupling, which would split Te 5p."], "structure": {"cell": {"a": 4.211, "b": 6.061, "c": 13.186}, "sites": [["Y", "2a", 0, 0, 0], ["Y", "4i", 0, 0, 0.3495], ["Ga", "2d", 0.5, 0, 0.5], ["Te", "4j", 0.5, 0, 0.1734]], "relaxed_in": "r²SCAN+rVV10", "starting_structure": "a calculated one from the Alexandria database"}, "values": {"filled_shells": {"Y 4d": {"electrons_per_atom": 2.0, "centre_eV": -2.6, "lower_mark_eV": null, "upper_mark_eV": -0.5}, "Ga 4s": {"electrons_per_atom": 1.2, "centre_eV": -5.93, "lower_mark_eV": -6.5, "upper_mark_eV": -4.4}, "Ga 4p": {"electrons_per_atom": 2.6, "centre_eV": -1.08, "lower_mark_eV": -3.3, "upper_mark_eV": -0.4}, "Te 5s": {"electrons_per_atom": 1.6, "centre_eV": -12.31, "lower_mark_eV": -12.7, "upper_mark_eV": -11.8}, "Te 5p": {"electrons_per_atom": 4.5, "centre_eV": -3.95, "lower_mark_eV": -5.0, "upper_mark_eV": -2.8}}, "states_at_the_fermi_level_per_eV_per_atom": 0.25, "mean_states_per_eV_per_atom_in_ranges_from_the_fermi_level": {"−1.5 to 0 eV": 0.62, "−0.3 to 0 eV": 0.24, "0 to 0.3 eV": 0.28, "0 to 1.5 eV": 0.44}, "shares_at_the_fermi_level_percent": {"Y 4d": 62, "Ga 4p": 29, "Te 5p": 5, "the rest": 4}, "states_at_the_fermi_level_per_eV_per_atom_of_its_element": {"Y 4d": 0.31, "Ga 4s": 0.002, "Ga 4p": 0.44, "Te 5s": 0.002, "Te 5p": 0.041}}, "ground_state": {"method": "r²SCAN+rVV10", "program": "our DFT code", "energy_above_hull_meV_per_atom": 19, "magnetic_order": "none"}, "notes_on_the_results": {"notes": ["Part of Y 4d lies far down, among the s bands, which pull its lower mark down to −7.6 eV, so that isn't given as a value.", "Within 1.5 eV of the Fermi level the density of states, per eV and atom and averaged over about 0.1 eV, is highest (1.44) at −0.95 eV. It stays above half of that from −1.18 to −0.73 eV. Within 1.5 eV of the Fermi level it is lowest (0.23) at −0.20 eV."]}, "run_times": {"this_property": ["Our DFT code, r²SCAN+rVV10 single point with density of states (6 atoms, 9×9×9 k-mesh, 16×16×16 k-mesh for the density of states): 37 s on 16 vCPUs (AMD EPYC)."]}}